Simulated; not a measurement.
{"formula": "CsNaMoS4", "space_group": "P2_1/m", "property": "effective masses", "method": {"name": "r²SCAN+rVV10 without spin–orbit coupling or phonons, as the bare bands' conductivity masses, averaged over each edge's carriers at 300 K", "program": "The DFT code and BoltzTraP2 26.3.1", "known_error": "In our tests against HSE06 with spin–orbit coupling, r²SCAN's mean masses were 8% off for the electrons of 12 semiconductors and 13% off for the holes of nine, which were mostly too light."}, "notes": ["A carrier's mass is the harmonic mean over directions.", "The distance to the next band is the least at one k-point, among the states within 0.1 eV of the edge.", "Coordinates of k are in the reciprocal axes of the conventional cell.", "The remaining notes are on the crystal's structure and ground state.", "The gap in r²SCAN+rVV10 is typically 20 to 30% too narrow, by our tests."], "structure": {"cell": {"a": 6.252, "b": 6.964, "c": 9.738, "beta": 110.89}, "sites": [["Cs", "2e", 0.1906, 0.25, 0.4147], ["Na", "2e", 0.2899, 0.25, 0.9696], ["Mo", "2e", 0.6846, 0.25, 0.8141], ["S", "2e", 0.8939, 0.25, 0.0465], ["S", "2e", 0.8931, 0.25, 0.6745], ["S", "4f", 0.5392, 0.4974, 0.2327]], "relaxed_in": "r²SCAN+rVV10", "starting_structure": "a calculated one from the Alexandria database"}, "values": {"electron_mass_mₑ": 1.4, "electron_masses_by_direction_mₑ": {"along b": 0.75, "along a": 1.5, "normal to the ab plane": 6.7}, "electron_density_of_states_mass_mₑ": 1.8, "effective_density_of_conduction_states_at_300_K_per_cm3": 5.8e+19, "conduction_bottom_at": "Γ", "distance_to_the_next_conduction_band_eV": 0.28, "hole_mass_mₑ": 1.6, "hole_masses_by_direction_mₑ": {"along b": 0.67, "along a": 2.6, "normal to the ab plane": 43}, "hole_density_of_states_mass_mₑ": 3.2, "effective_density_of_valence_states_at_300_K_per_cm3": 1.4e+20, "valence_top_at": "zone-boundary point k = (0.5, 0, −0.5)", "distance_to_the_next_valence_band_eV": 0.04}, "ground_state": {"method": "r²SCAN+rVV10", "program": "dft", "energy_above_hull_meV_per_atom": 34, "magnetic_order": "none"}, "run_times": {"this_property": ["r²SCAN+rVV10 single point with band energies, 5 runs (14 atoms, 24 k-points): from 5 s (bands at 48 k-points) to 24 s (bands at 320 k-points) on 16 vCPUs, summing to 81 s.", "BoltzTraP2, band interpolation and Boltzmann transport (14 atoms, 7 bands, 549 irreducible k-points): 6 s on 4 vCPUs (Intel Xeon).", "Together these used 22 vCPU-minutes."]}}